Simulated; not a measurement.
{"formula": "CaSc3", "space_group": "P-6m2", "property": "relaxed structure and formation energy", "method": {"name": "r²SCAN", "program": "dft", "known_error": "On alloys and other crystals with few anions or none in our tests, it missed measured formation enthalpies by 0.05 eV per atom and volumes by 1.5% on average. Its competing phases and elements may have used any of our builds. Put on one zero, their energies agreed within 0.13 meV per atom in nine of ten, but about one magnetic run in fifty ended in another state."}, "notes": ["A learned potential took the relaxation's first steps, and DFT finished it. No distortion of lower symmetry was looked for, except any that an order of spins or orbitals brings, so the crystal may be unstable against one.", "The hull is built from a list of measured and predicted phases of these elements, in the same method. Most of those were relaxed by a learned potential and then loosely by DFT, which in a few left the potential's cell as it was.", "In our tests the cohesive energies of 22 transition metals missed by 0.4 eV per atom on average, and a compound carries its elements' errors in proportion.", "The states at the Fermi level are averaged over about 0.1 eV.", "A label such as Sc1 counts that element's sites, in the structure's order.", "The formation energy is relative to fcc Ca and hcp Sc (ferromagnetic in r²SCAN, unlike the real metal; the moments lower that metal by about 40 meV per Sc atom).", "Our list of phases has no other structure of this formula, so none was compared.", "r²SCAN can give a metal moments that are too large, or that the real one lacks, and can choose the wrong order."], "values": {"formation_energy_eV_per_atom": 0.121, "energy_above_hull_meV_per_atom": 121, "cohesive_energy_eV_per_atom": 3.42, "band_gap_eV": 0.0, "states_at_fermi_level_per_eV_per_atom": 0.77, "unenhanced_sommerfeld_coefficient_mJ_per_K2_per_mol_of_atoms": 1.83, "density_g_per_cm3": 2.59, "volume_Å3_per_atom": 28.01, "magnetic_order": "antiferromagnetic", "kind_of_order_is_decided_in_this_method": true, "net_moment_μB_per_formula_unit": 0.0, "dimensions_of_bonding": 3, "is_polar": false, "nearest_neighbours_Å": {"Sc–Sc": 3.22, "Ca–Ca": 3.4}, "neighbours": {"Ca": "6 Ca at 3.40 Å and 6 Sc at 3.63 Å [anticuboctahedron]", "Sc1": "12 Sc (6 at 3.22 and 6 at 3.40 Å) [anticuboctahedron]", "Sc2": "9 Sc (3 at 3.22 and 6 at 3.40 Å) and 3 Ca at 3.63 Å [anticuboctahedron]"}, "lowest_mixture_of_other_formulas": [{"formula": "Sc", "share_of_atoms": 0.75}, {"formula": "Ca", "share_of_atoms": 0.25}], "energy_above_that_mixture_meV_per_atom": 121}, "structure": {"cell": {"a": 3.396, "c": 11.216}, "sites": [["Ca", "1a", 0, 0, 0], ["Sc", "1b", 0, 0, 0.5], ["Sc", "2h", "1/3", "2/3", 0.272]], "relaxed_in": "r²SCAN", "before_relaxation": {"source": "a calculated one from the Alexandria database", "space_group": "P-6m2", "cell": {"a": 3.4, "c": 11.018}, "sites": [["Ca", "1a", 0, 0, 0], ["Sc", "1b", 0, 0, 0.5], ["Sc", "2h", "1/3", "2/3", 0.2732]]}}, "run_times": {"relaxation_and_ground_state": ["The learned potential PET-MAD, first guess at the structure, which DFT may not use (4 atoms): 13 s on 4 vCPUs (Intel Xeon).", "r²SCAN single point, 13 runs: from 8 s (4 atoms, 484 k-points, light settings) to 81 s (8 atoms, 216 k-points, spin-polarised, light settings) on 4 vCPUs, summing to 7.0 min.", "r²SCAN single point (8 atoms, 216 k-points, spin-polarised, light settings): 20 s on 16 vCPUs (Intel Xeon).", "r²SCAN relaxation (4 atoms, 484 k-points, spin-polarised, 5 steps): 19 s on 4 vCPUs (AMD EPYC).", "r²SCAN relaxation, 3 runs (4 atoms, spin-polarised): from 10 s (484 k-points, 4 steps) to 64 s (2,400 k-points, 5 steps) on 16 vCPUs, summing to 2.1 min.", "r²SCAN single point with band energies (4 atoms, 2,400 k-points, bands at 246 k-points, spin-polarised): 42 s on 16 vCPUs (Intel Xeon).", "Together these used 80 vCPU-minutes."]}}